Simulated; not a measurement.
{"material": "amorphous SiO₂/largely crystalline HfO₂ with an oxide layer of 75% Yb and 25% Sr", "family": "dipole layers between amorphous silica and largely crystalline hafnia", "design": {"dopant": "Yb", "codopant": "Sr", "share": 25}, "added_cations_1e14_per_cm2": {"Sr": 1.81, "Yb": 5.44}, "method": "Learned potentials made this structure. NEP89 quenched the two films, and PET-MAD relaxed them, and then, with every mass set to 25 u, melted the middle of the stack at 5000 K, held it at 3200 K for 4.5 ps, cooled it to 1400 K in 9 ps and then to 100 K, and relaxed it. r²SCAN in VASP at 420 eV (PAW, Γ point, dipole correction) then relaxed it for up to 12 steps, towards 0.12 eV/Å. Atoms tagged 0 stayed where the potentials put them, and those tagged 2 moved as one body. A threshold shift is the vacuum step of a blank, which is the same stack with a layer of HfO₂, less this stack's. The learned potential is poor for open 4f shells, so it melted Lu in place of Yb, and only the DFT relaxation tells the two apart. There Yb is trivalent, with its 4f electrons held in the core, so their levels are left out of the gap. Our DFT code has no PAW file of Eu, Gd or Yb with 4f in the core, so VASP calculated these cells. The undoped ones are our DFT code's.", "check_against_measurements": "This method missed its check: for six elements, differences between mean shifts were 0.32 V off, where 0.25 was allowed and predicting no change gives 0.44. That supports a large change's direction, and not its size. The other quantities are unchecked. Measured with Sr alone, in other stacks: the most negative of five caps of unknown dose (Kirsch et al., Applied Physics Letters, 2008), whose shifts were 0.25 to 0.6 V in size (Sivasubramani et al., VLSI Symposium 2007). No measured shift was compared for Yb.", "limits": "There is no silicon channel, gate metal or fixed charge, and the layer was put at the interface by hand. The potentials have no explicit long-range electrostatics. PET-MAD's energies favour large dipoles more than r²SCAN's do, so it probably exaggerates differences between layers. The slab's free faces can set its gap. The melt's height is fixed by an assumed volume for each oxide, which the added thickness mostly repeats.", "note": "This is one small glass. Its step scatters from glass to glass by 0.6 to 1.2 V, depending on the layer, so only the mean of many is a prediction. A state's shares are of its weight inside VASP's PAW spheres, and another division would give other shares.", "zero_of_the_shifts": "The blank only adds HfO₂ to HfO₂, which should shift nothing, yet its vacuum step lies 0.26 ± 0.05 V from that of the stack with no layer, for an unknown cause. So the zero of these shifts is unsure by about that much, and those from the blank were mostly more negative than the measured ones.", "threshold_shift_of_all_cells_V": {"mean": -0.468, "standard_error": 0.078, "cells": 127, "mean_from_the_stack_with_no_layer": -0.205}, "r2SCAN": {"vacuum_step_hafnia_less_silica_eV": -0.575, "slab_gap_eV": 3.912, "highest_filled_state_shares": {"O": 0.91, "Si": 0.0, "Hf": 0.08, "Yb": 0.0, "Sr": 0.0}, "lowest_empty_state_shares": {"O": 0.15, "Si": 0.0, "Hf": 0.85, "Yb": 0.01, "Sr": 0.0}, "threshold_shift_V": -1.1, "largest_force_left_eV_per_angstrom": 0.081, "dopants": {"Sr": {"effective_coordination_number": 4.01, "oxygen_bond_angstrom": 2.464, "share_of_its_oxygens_on_Si": 1.0, "share_of_its_oxygens_on_Hf": 0.12}, "Yb": {"effective_coordination_number": 5.41, "oxygen_bond_angstrom": 2.222, "share_of_its_oxygens_on_Si": 0.47, "share_of_its_oxygens_on_Hf": 0.7}}, "Si_O_Si_bridges": 39, "oxygens_on_one_Si": 18, "O_O_bonds": 0}, "structure_from_the_learned_potentials": {"cell_angstrom": [10.5, 10.5, 29.0], "elements": "O O O Si O O O Si Si Si O O O O Si O O O O O O O O O O Si Si O O O Si Si O Si O O Si O O O Si Si Si O Si O O Si O O O O O O O O Si O Si O O Si Si O Si O Si Si O Si O O O Hf O O Hf O O Hf O O O Hf O O Hf Hf Hf O O Hf Hf O O O Hf Hf O O O O O O O Hf O Hf Hf Hf O O O O O O O Hf O O Hf O O Hf O Hf O O O Hf Hf O Hf O O O O O O O O Hf Hf O Yb O Yb Sr O O O O O O O O Sr O Yb Yb O Yb Yb", "tags": "1001110110101101100000101001101011100010000010100111001000101100001101112212211111121222211122112122221221111212122211112211211111112121122221211111111111111111111", "positions_angstrom": [[10.093, 1.71, 14.327], [8.244, 7.063, 5.058], [1.873, 1.411, 6.878], [2.779, 5.149, 11.251], [0.2, 6.477, 16.384], [2.45, 6.339, 10.075], [1.326, 9.439, 7.147], [6.642, 6.595, 10.63], [0.127, 3.012, 9.316], [7.905, 9.722, 8.354], [0.038, 9.633, 16.463], [9.821, 8.393, 6.336], [7.471, 7.91, 11.226], [0.404, 9.776, 13.674], [4.308, 3.884, 6.267], [3.412, 0.745, 12.636], [5.836, 1.835, 12.914], [9.495, 9.501, 8.683], [7.973, 9.884, 5.143], [5.726, 4.216, 5.543], [7.394, 2.097, 5.411], [3.8, 10.243, 7.372], [2.306, 8.612, 12.359], [7.485, 3.846, 7.46], [7.488, 5.759, 9.478], [7.238, 3.66, 5.847], [0.405, 1.994, 6.627], [1.743, 3.376, 9.058], [6.364, 5.728, 12.034], [1.698, 5.361, 7.614], [6.664, 9.902, 15.025], [2.68, 9.256, 7.994], [3.769, 4.088, 10.46], [4.946, 0.458, 12.781], [0.0, 2.244, 10.708], [7.784, 0.582, 7.473], [1.443, 4.853, 6.083], [3.001, 4.612, 5.572], [5.097, 6.812, 14.351], [8.394, 4.509, 5.068], [8.338, 4.94, 8.318], [3.43, 1.327, 7.267], [1.965, 6.646, 8.553], [0.536, 7.417, 8.61], [7.048, 9.482, 11.186], [4.382, 4.26, 7.871], [9.54, 4.266, 9.278], [0.031, 8.687, 7.739], [7.431, 8.528, 7.315], [2.575, 9.54, 9.593], [5.456, 9.869, 11.546], [8.026, 8.951, 14.705], [0.649, 3.451, 5.99], [0.347, 5.81, 5.28], [7.042, 9.939, 9.647], [4.195, 2.248, 6.18], [9.213, 5.822, 5.595], [9.158, 5.789, 7.222], [5.128, 5.764, 13.143], [9.852, 1.128, 5.747], [2.553, 5.514, 15.407], [1.587, 8.604, 13.784], [8.248, 0.815, 5.919], [3.086, 7.684, 7.934], [8.273, 8.459, 5.9], [10.147, 2.132, 8.022], [0.968, 5.846, 15.07], [3.408, 3.462, 9.02], [3.798, 1.894, 8.739], [6.122, 2.925, 14.114], [0.008, 4.612, 14.667], [5.296, 7.183, 10.047], [9.174, 1.002, 21.666], [5.25, 9.839, 22.367], [10.365, 4.229, 17.747], [3.977, 2.696, 23.564], [5.45, 6.159, 22.054], [2.021, 0.621, 17.729], [9.539, 7.905, 21.246], [3.868, 4.195, 19.48], [4.65, 4.021, 17.534], [5.009, 4.244, 13.832], [5.417, 9.957, 13.985], [2.87, 7.722, 23.31], [2.526, 9.515, 19.75], [1.082, 4.372, 21.871], [5.344, 2.626, 22.024], [7.804, 0.959, 23.202], [0.412, 6.368, 21.854], [7.711, 2.268, 19.509], [10.091, 1.682, 17.198], [8.871, 0.802, 18.945], [2.63, 4.375, 23.173], [3.431, 9.676, 23.759], [8.987, 3.856, 21.406], [7.189, 6.902, 20.972], [0.012, 2.57, 22.131], [9.017, 0.107, 13.8], [6.049, 8.107, 22.856], [6.898, 5.947, 23.551], [3.836, 4.279, 21.528], [6.364, 4.345, 21.647], [2.568, 2.419, 19.621], [8.764, 9.48, 23.164], [1.176, 8.317, 22.401], [0.81, 6.071, 18.382], [5.073, 2.571, 19.826], [3.652, 0.7, 19.533], [8.931, 3.879, 19.267], [8.025, 7.581, 22.725], [7.824, 3.805, 17.478], [9.173, 2.629, 23.684], [7.632, 3.46, 14.202], [1.499, 2.705, 23.736], [1.6, 6.13, 23.615], [1.154, 0.713, 22.196], [7.905, 9.538, 19.672], [8.412, 7.55, 19.504], [3.783, 6.051, 12.208], [4.686, 6.009, 19.898], [10.261, 9.809, 21.602], [3.904, 7.749, 21.652], [0.902, 7.14, 14.05], [1.228, 2.666, 18.128], [6.188, 0.016, 23.942], [6.191, 9.476, 18.314], [10.48, 10.182, 19.652], [7.475, 0.481, 17.58], [4.894, 0.583, 18.026], [3.595, 7.732, 19.579], [3.728, 3.849, 15.821], [2.243, 7.626, 17.842], [7.936, 4.273, 23.049], [4.743, 8.008, 17.961], [6.467, 0.898, 21.637], [1.708, 6.633, 20.186], [2.231, 4.589, 18.329], [6.698, 2.712, 23.532], [9.328, 6.005, 23.061], [3.854, 0.9, 21.688], [4.055, 5.987, 23.573], [1.147, 9.329, 18.213], [2.729, 1.095, 23.335], [9.626, 5.794, 19.689], [3.717, 8.226, 10.868], [10.36, 2.47, 19.718], [9.184, 3.276, 15.871], [1.525, 0.428, 11.308], [2.502, 9.112, 15.053], [8.099, 10.341, 12.07], [10.135, 7.899, 18.395], [1.502, 4.599, 11.941], [5.088, 9.486, 20.127], [2.207, 2.657, 16.119], [7.472, 0.808, 14.91], [5.866, 9.259, 16.236], [9.827, 3.855, 12.452], [7.56, 7.773, 17.723], [9.202, 8.028, 16.365], [1.193, 0.704, 15.582], [5.342, 2.527, 15.507], [4.148, 7.956, 15.897], [6.202, 2.371, 17.842]]}, "structure_after_r2SCAN": {"cell_angstrom": [10.5, 10.5, 29.0], "elements": "O O O Si O O O Si Si Si O O O O Si O O O O O O O O O O Si Si O O O Si Si O Si O O Si O O O Si Si Si O Si O O Si O O O O O O O O Si O Si O O Si Si O Si O Si Si O Si O O O Hf O O Hf O O Hf O O O Hf O O Hf Hf Hf O O Hf Hf O O O Hf Hf O O O O O O O Hf O Hf Hf Hf O O O O O O O Hf O O Hf O O Hf O Hf O O O Hf Hf O Hf O O O O O O O O Hf Hf O Yb O Yb Sr O O O O O O O O Sr O Yb Yb O Yb Yb", "tags": "1001110110101101100000101001101011100010000010100111001000101100001101112212211111121222211122112122221221111212122211112211211111112121122221211111111111111111111", "positions_angstrom": [[10.036, 1.422, 14.273], [8.244, 7.063, 5.058], [1.873, 1.411, 6.878], [2.727, 5.117, 11.231], [0.122, 6.15, 16.234], [2.445, 6.315, 10.06], [1.326, 9.439, 7.147], [6.592, 6.511, 10.608], [0.141, 3.01, 9.307], [7.905, 9.722, 8.354], [-0.091, 9.305, 16.352], [9.821, 8.393, 6.336], [7.431, 7.824, 11.186], [0.266, 9.469, 13.581], [4.308, 3.884, 6.267], [3.335, 0.571, 12.518], [5.778, 1.686, 12.768], [9.495, 9.501, 8.683], [7.973, 9.884, 5.143], [5.726, 4.216, 5.543], [7.394, 2.097, 5.411], [3.8, 10.243, 7.372], [2.203, 8.413, 12.271], [7.485, 3.846, 7.46], [7.472, 5.728, 9.458], [7.238, 3.66, 5.847], [0.405, 1.994, 6.627], [1.74, 3.378, 9.018], [6.343, 5.607, 11.987], [1.698, 5.361, 7.614], [6.54, 9.674, 14.965], [2.68, 9.256, 7.994], [3.743, 4.064, 10.46], [4.874, 0.322, 12.7], [0.006, 2.206, 10.675], [7.784, 0.582, 7.473], [1.443, 4.853, 6.083], [3.001, 4.612, 5.572], [5.122, 6.614, 14.326], [8.394, 4.509, 5.068], [8.338, 4.94, 8.318], [3.43, 1.327, 7.267], [1.965, 6.646, 8.553], [0.536, 7.417, 8.61], [7.015, 9.393, 11.148], [4.382, 4.26, 7.871], [9.543, 4.259, 9.273], [0.031, 8.687, 7.739], [7.431, 8.528, 7.315], [2.541, 9.53, 9.589], [5.417, 9.734, 11.489], [7.903, 8.723, 14.626], [0.649, 3.451, 5.99], [0.347, 5.81, 5.28], [7.014, 9.897, 9.625], [4.195, 2.248, 6.18], [9.213, 5.822, 5.595], [9.158, 5.789, 7.222], [5.104, 5.602, 13.094], [9.852, 1.128, 5.747], [2.5, 5.228, 15.261], [1.467, 8.324, 13.682], [8.248, 0.815, 5.919], [3.086, 7.684, 7.934], [8.273, 8.459, 5.9], [10.147, 2.132, 8.022], [0.912, 5.544, 14.926], [3.402, 3.454, 9.015], [3.798, 1.894, 8.739], [6.059, 2.744, 13.994], [-0.032, 4.3, 14.527], [5.236, 7.086, 10.042], [9.067, 0.609, 21.469], [5.144, 9.446, 22.17], [10.288, 3.87, 17.592], [3.87, 2.303, 23.368], [5.343, 5.766, 21.857], [1.93, 0.257, 17.593], [9.435, 7.518, 21.065], [3.777, 3.81, 19.31], [4.589, 3.667, 17.399], [4.975, 4.065, 13.728], [5.31, 9.831, 13.914], [2.763, 7.329, 23.114], [2.446, 9.123, 19.554], [0.975, 3.979, 21.674], [5.237, 2.233, 21.827], [7.697, 0.566, 23.006], [0.305, 5.975, 21.657], [7.648, 1.874, 19.295], [10.013, 1.341, 17.06], [8.802, 0.406, 18.758], [2.523, 3.982, 22.977], [3.324, 9.284, 23.562], [8.876, 3.456, 21.216], [7.092, 6.504, 20.775], [-0.096, 2.177, 21.934], [8.919, -0.127, 13.783], [5.942, 7.714, 22.659], [6.792, 5.554, 23.355], [3.729, 3.886, 21.332], [6.257, 3.952, 21.45], [2.496, 2.05, 19.448], [8.657, 9.087, 22.968], [1.068, 7.924, 22.204], [0.721, 5.696, 18.217], [4.987, 2.195, 19.645], [3.556, 0.319, 19.354], [8.853, 3.491, 19.107], [7.918, 7.188, 22.529], [7.747, 3.463, 17.33], [9.066, 2.236, 23.487], [7.576, 3.256, 14.113], [1.392, 2.312, 23.54], [1.493, 5.737, 23.418], [1.047, 0.32, 21.999], [7.841, 9.142, 19.506], [8.333, 7.153, 19.339], [3.746, 5.957, 12.216], [4.575, 5.623, 19.727], [10.154, 9.416, 21.406], [3.796, 7.356, 21.456], [0.81, 6.845, 13.913], [1.156, 2.309, 17.99], [6.08, -0.377, 23.745], [6.107, 9.093, 18.182], [10.405, 9.803, 19.473], [7.399, 0.067, 17.418], [4.82, 0.214, 17.875], [3.495, 7.336, 19.416], [3.637, 3.54, 15.72], [2.17, 7.246, 17.663], [7.829, 3.88, 22.853], [4.689, 7.618, 17.845], [6.36, 0.505, 21.441], [1.612, 6.248, 20.001], [2.154, 4.222, 18.148], [6.59, 2.318, 23.336], [9.222, 5.612, 22.865], [3.746, 0.507, 21.492], [3.948, 5.594, 23.376], [1.061, 8.945, 18.056], [2.622, 0.702, 23.138], [9.555, 5.406, 19.532], [3.699, 8.21, 10.851], [10.29, 2.1, 19.564], [9.142, 2.975, 15.749], [1.329, 0.268, 11.348], [2.374, 8.817, 14.96], [8.07, 10.246, 12.017], [10.056, 7.518, 18.241], [1.413, 4.573, 11.855], [4.993, 9.118, 19.961], [2.142, 2.327, 15.992], [7.369, 0.584, 14.849], [5.716, 8.949, 16.114], [9.693, 3.801, 12.316], [7.471, 7.418, 17.572], [9.088, 7.688, 16.217], [1.117, 0.371, 15.497], [5.242, 2.27, 15.342], [4.002, 7.607, 15.843], [6.133, 2.0, 17.69]]}, "run_times": ["melt and quench of 2 cells with the learned potential PET-MAD, 64 runs (163 atoms): 2,283 to 5,986 s each on 4 vCPUs (AMD EPYC, Intel Xeon).", "r²SCAN relaxation in VASP, 127 runs (163 atoms): 1,312 to 5,011 s each on 16 vCPUs (AMD EPYC, Intel Xeon).", "HSE06 single point in VASP, 4 runs (163 atoms): 970 to 1,998 s each on 16 vCPUs (AMD EPYC)."]}